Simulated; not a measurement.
{"step": "SiH4* → SiH3* + H*", "face": "W(110)", "about": "Part of a network of reactions for the thermal atomic layer deposition of W on itself. The slab was cut from the crystal at rev-vdW-DF2's lattice (a = 3.172 Å), and is 6.7 Å thick, with its lowest 50% of atoms held. In rev-vdW-DF2's tests of this slab with Cl, CO and an adatom, a finer k-mesh than the energies' moved an energy of adsorption by up to 0.04 eV (2.1%), a wider cell (where the site was the same) by 0.010 eV (0.5%), and more held layers by 0.02 eV (0.8%), where the percentages are of those energies' mean size.", "method": "Plane-wave PAW DFT in our DFT code. rev-vdW-DF2 made the structures and vibrations, from starts that learned potentials proposed, and r²SCAN+rVV10, optB88-vdW and RPBE are single points on those structures. optB88-vdW is close kin to rev-vdW-DF2, so their agreement shows little, and RPBE has no dispersion, so it binds large fragments too weakly. A star marks what is adsorbed. Each fragment is alone in its cell on a clean face, where a film that grows is crowded and rough. Energies are electronic, with no zero-point energy unless they say so. The slab is W64, with its lowest 32 atoms held, in a cell of 1.14 nm² by 22.5 Å, with a dipole correction. Its k-mesh is 3×3 for structures and 3×3 for energies, which are extrapolated from a Gaussian smearing of 0.2 eV. Each energy had a search for lower electronic states. rev-vdW-DF2's also tested for a magnet, and the other methods have spin only where it found one. Wavenumbers are with the slab held still, so by the reduced mass the stretch of a bond to one of its atoms is too low, by up to about half where that atom is much the lighter. Reactants and products are each at their lowest found, and apart, from runs that aren't among those timed here. For a metal complex that any cycle doses, a whole silane, H2, O2, O3 and N2O, that is only among the forms in which it lands from the gas. Free molecules and solids were relaxed in rev-vdW-DF2 too, in cells and meshes of their own, and each method has one cutoff for them and the slab. Atoms count as bonded within 1.22 times the sum of their covalent radii plus 0.1 Å, and hollows of different stacking aren't told apart.", "search": "The learned potential PET-MAD began 18 scans and 40 guesses with the bonds half made, and refined the lowest, which it also tried at 24 other places. Another learned potential climbed from 32 copies of the lowest tops. DFT tried 1 of the lowest paths, and a lower one may exist. Moves between sites and conformers are taken to be faster than the step. One calculator jumped between all these structures, which is the likely cause of any warning on its trajectory's energy.", "known_errors": ["Against 15 barriers of small molecules on Ru, Rh, Ir and NiAl, derived from measurements (three are those of functionals that match molecular beams, one of them RPBE), the mean absolute error was 0.41 eV (46% of the mean size) in rev-vdW-DF2, 0.50 (55%) in r²SCAN+rVV10, 0.35 (39%) in optB88-vdW and 0.16 (18%) in RPBE. On average rev-vdW-DF2 put the 7 from the gas 0.56 eV (77%) too low, the 5 splittings on the surface 0.29 eV (31%) too low and the 3 recombinations 0.28 eV (22%) too high. In rev-vdW-DF2, 29 differences between them of over 0.2 eV (0.87 on average) were 58% off, and 86% had the right sign. So rev-vdW-DF2 missed our pass mark (0.2 eV and 25%, with differences under 50% off and 85% right in sign). RPBE met it. Trends between faces are barely tested. No measured case had a halogen, a precursor or a large ligand, or was on Mo or a silicide.", "A random 162 steps were searched again on PET-MAD alone, about three times as hard and from another seed. In rev-vdW-DF2 its top was over 0.1 eV lower (about 14% of a typical barrier) in 24, and that much higher in 11. Only 10 of the lower ones were converged saddles that lead to the products, and those were at most 0.5 eV lower.", "As a test of the program alone, VASP made r²SCAN+rVV10 single points on the same structures for 1099 steps of smaller fragments without spin. Its barriers differed from our DFT code's by a mean 0.004 eV (0.6% of their mean size), and by at most 0.03."], "outcome": "The top is a saddle that was converged on DFT's forces, with a negative curvature along its mode. DFT relaxations from its two sides gave the structures before and after it. Those could stop at 0.05 eV/Å, so either may be a shelf and no true minimum.", "top_above_the_reactants_eV": {"rev-vdW-DF2": 0.02, "r²SCAN+rVV10": 0.02, "optB88-vdW": 0.02, "RPBE": 0.03, "range": "0.01 eV, of values near zero (0.00 eV without RPBE)"}, "top_above_the_free_molecule_eV": {"rev-vdW-DF2": -2.67, "r²SCAN+rVV10": -3.15, "optB88-vdW": -2.44, "RPBE": -2.07, "range": "1.08 eV, 42% of their mean size (0.71 eV without RPBE)", "signs": "agree"}, "reaction_energy_eV": {"rev-vdW-DF2": -0.36, "r²SCAN+rVV10": -0.41, "optB88-vdW": -0.35, "RPBE": -0.36, "range": "0.06 eV, 16% of their mean size (0.06 eV without RPBE)", "signs": "agree"}, "rates": {"about": "By transition-state theory, at kT/h over the highest in free energy of the top and the two sides, with no tunnelling, diffusion or count of equivalent paths. Where two fragments meet, a constant is per site, and is to be multiplied by both coverages. The adsorbate's atoms vibrate harmonically on a rigid slab, with imaginary modes and those under 50 cm⁻¹ raised to that, which understates the entropy of what is loosely bound.", "°C": [200, 300, 400], "forward": {"rev-vdW-DF2_zero_point_change_to_the_top_eV": -0.03, "rev-vdW-DF2_prefactor_over_the_top_at_300_°C_per_s": "6.2e+12", "log10_rate_constant_per_s": {"rev-vdW-DF2": [12.9, 12.9, 12.9], "r²SCAN+rVV10": [12.8, 12.9, 12.9], "optB88-vdW": [12.8, 12.9, 12.9], "RPBE": [12.8, 12.8, 12.8], "range": [0.1, 0.1, 0.1], "range_without_RPBE": [0.1, 0.0, 0.0]}}, "backward": {"rev-vdW-DF2_zero_point_change_to_the_top_eV": -0.01, "rev-vdW-DF2_prefactor_over_the_top_at_300_°C_per_s": "8.6e+12", "log10_rate_constant_per_s": {"rev-vdW-DF2": [9.0, 9.8, 10.3], "r²SCAN+rVV10": [8.4, 9.3, 9.8], "optB88-vdW": [9.1, 9.8, 10.3], "RPBE": [8.9, 9.6, 10.2], "range": [0.7, 0.5, 0.5], "range_without_RPBE": [0.7, 0.5, 0.5]}}, "from_the_gas": {"about": "Of an ideal gas that is trapped at every collision, and then either leaves or takes this step, on 15 sites a nm².", "collisions_per_site_and_s_at_10_Pa": [14000.0, 13000.0, 12000.0], "log10_chance_per_collision": {"rev-vdW-DF2": [0.0, 0.0, 0.0], "r²SCAN+rVV10": [0.0, 0.0, 0.0], "optB88-vdW": [0.0, 0.0, 0.0], "RPBE": [0.0, 0.0, 0.0], "range": [0.0, 0.0, 0.0], "range_without_RPBE": [0.0, 0.0, 0.0]}}}, "in_rev-vdW-DF2": {"apart": {"SiH4*": "Si to 3 W; H to 1 W (×3)", "H*": "H to 3 W", "SiH3*": "Si to 3 W; H to 1 W (×2)"}, "along_the_path": {"before": {"eV_against_the_top_on_the_structures_mesh": -0.02, "parting_Si1–H5_Å": 1.76, "bonded": "Si to 3 W; H to 1 W (×3)"}, "top": {"eV_against_the_top_on_the_structures_mesh": 0.0, "parting_Si1–H5_Å": 1.94, "bonded": "Si to 3 W; H to 1 W (×3)"}, "after": {"eV_against_the_top_on_the_structures_mesh": -0.36, "parting_Si1–H5_Å": 3.24, "bonded": "Si to 3 W; H to 1 W (×2); H to 3 W"}}, "at_the_top": {"bonds_to_the_slab_Å": {"Si1–W(s)": [2.49, 2.55, 2.62], "H3–W(s)": [1.84], "H4–W(s)": [1.86], "H5–W(s)": [1.8]}, "own_bonds_Å": {"Si1–H2": 1.49, "Si1–H3": 1.72, "Si1–H4": 1.74}, "bader_charge_e": -0.69, "bader_charges_e": {"Si1": 1.35, "H2": -0.61, "H3": -0.54, "H4": -0.52, "H5": -0.38}, "work_function_eV": {"clean": 5.02, "with_it": 4.82}, "d_band_centre_of_the_bonded_atoms_when_clean_eV": 0.0, "largest_move_of_a_slab_atom_Å": 0.1, "wavenumbers_cm-1": "373i 187 238 354 399 553 571 584 671 990 1101 1485 1553 1660 2161", "structure_Å": "Si1 0.00 0.00 1.90; H2 0.16 -0.01 3.38; H3 -0.70 -1.57 1.88; H4 -1.45 0.96 1.91; H5 0.98 1.66 1.70; W(s) 1.32 1.02 0.05; W(s) -0.56 -1.64 0.04; W(s) -1.55 1.02 0.05"}}, "doubts": ["Some of these results are doubtful; see the notes after them."], "notes_on_the_results": {"doubts": ["On PET-MAD the molecule broke as it landed in 26 of 32 tries, so it probably also has a faster way to split than this one."]}, "run_times": ["a search for a fragment's poses with the learned potential PET-MAD (69 atoms): 227 s on 16 vCPUs (AMD EPYC).", "a search for a step's saddles with the learned potential PET-MAD (69 atoms): 569 s on 16 vCPUs (Intel Xeon).", "rev-vdW-DF2 search for a saddle and its ends in our DFT code, with the learned potential PET-MAD choosing the steps (69 atoms): 479 s on 16 vCPUs (AMD EPYC).", "rev-vdW-DF2 relaxation of a slab in our DFT code (64 atoms): 78 s on 16 vCPUs (Intel Xeon).", "rev-vdW-DF2 single point on a slab in our DFT code, with a search for lower electronic states, 3 runs (64 to 69 atoms): 35 to 337 s each on 16 vCPUs (AMD EPYC, Intel Xeon).", "r²SCAN+rVV10 single point on a slab in our DFT code, with a search for lower electronic states, 2 runs (64 to 69 atoms): 196 to 263 s each on 16 vCPUs (Intel Xeon).", "optB88-vdW single point on a slab in our DFT code, with a search for lower electronic states, 2 runs (64 to 69 atoms): 55 to 75 s each on 16 vCPUs (AMD EPYC, Intel Xeon).", "RPBE single point on a slab in our DFT code, with a search for lower electronic states, 2 runs (64 to 69 atoms): 36 to 52 s each on 16 vCPUs (AMD EPYC).", "searches for saddles and their ends with a learned potential, and not DFT (69 atoms): 15 s on one shared H100.", "rev-vdW-DF2 force constants of an adsorbate by finite differences in our DFT code (69 atoms): 552 s on 16 vCPUs (AMD EPYC)."]}